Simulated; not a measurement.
{"formula": "LiCoPO4", "space_group": "Pnma", "property": "band gap and magnetic moments under pressure", "method": {"name": "r²SCAN+U (U = 2.3 eV on Co), from cells of slightly less and more volume with the shape and atoms relaxed, at 0 K", "program": "dft", "known_error": "In our tests of r²SCAN on nine mostly stiff crystals without moments, the gap's dE/d ln V was on average 1.0 eV from the measured one and its dE/dP 7 meV per GPa, though a soft crystal's error per GPa can be many times that, and those tests say nothing of a magnet's slopes."}, "notes": ["The remaining notes are on the crystal's structure and ground state.", "In our tests on oxides, the gap in r²SCAN with a U missed measured ones by 0.5 eV on average, and was about as often too wide as too narrow.", "r²SCAN+U can choose the wrong magnetic order, or give one to a crystal that really has none."], "structure": {"cell": {"a": 10.178, "b": 5.926, "c": 4.704}, "sites": [["Li", "4a", 0, 0, 0], ["Co", "4c", 0.2189, 0.25, 0.4796], ["P", "4c", 0.4049, 0.25, 0.916], ["O", "4c", 0.0454, 0.25, 0.7073], ["O", "4c", 0.402, 0.25, 0.2393], ["O", "8d", 0.1662, 0.5441, 0.2781]], "relaxed_in": "r²SCAN+U (U = 2.3 eV on Co)", "starting_structure": "a measured one from the Crystallography Open Database"}, "values": {"gap_slope_with_pressure_meV_per_GPa": -13.1, "gap_slope_with_log_volume_eV": 1.35, "least_direct_gap_slope_with_log_volume_eV": 1.35, "log_moment_slope_with_log_volume": 0.04, "hydrostatic_bulk_modulus_GPa": 103}, "ground_state": {"method": "r²SCAN+U", "program": "dft", "energy_above_hull_meV_per_atom": 0, "band_gap_eV": 3.39, "magnetic_order": "antiferromagnetic"}, "notes_on_the_results": {"notes": ["With 2% less and more volume (steps of 0.02 in ln V), and the shape and atoms relaxed, in the same magnetic order, the pressure changes by +2.15 and −1.97 GPa, which is a bulk modulus of 103 GPa. Each 1% of volume changes a by 0.37%, b by 0.31% and c by 0.31%.", "The r²SCAN+U gap changes by −28 meV when squeezed and by +26 meV when stretched, so dE/d ln V is 1.35 eV and dE/dP is −13.1 meV per GPa.", "The gap stays direct, so the least direct gap has nearly the same slope.", "The integral of the spin density's size, which is 0.42 μB per atom, changes by −0.09% when squeezed and by +0.08% when stretched, so d ln m/d ln V is 0.04."]}, "run_times": {"this_property": ["r²SCAN+U relaxation in a fixed cell, 6 runs (28 atoms, 144 k-points, spin-polarised): from 42 s (2 steps) to 1.9 min (6 steps) on 16 vCPUs (AMD EPYC), summing to 8.1 min.", "r²SCAN+U single point with band energies, 3 runs (28 atoms, 144 k-points, bands at 72 k-points, spin-polarised): 54 to 74 s each on 16 vCPUs, summing to 3.4 min.", "Together these used 3.1 vCPU-hours."]}}